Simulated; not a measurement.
{"formula": "NpFe2Ge2", "space_group": "C2/m", "property": "Mössbauer parameters", "of": {"nucleus": "237Np"}, "method": {"name": "r²SCAN", "program": "dft", "known_error": "In our tests its isomer shifts missed 6 measured ones by 6 mm/s on average, of a range of 92."}, "notes": ["The parameters are for atoms at rest. They are calculated with harder PAW data than usual. Velocities are for the γ ray of 59.54 keV. The coupling is eQVzz, for the ground level's tabulated quadrupole moment Q of +3886 mb (Stone, IAEA, INDC(NDS)-0833, 2021).", "The isomer shift is against NpAl₂, from the density at the nucleus by a straight line that is fitted to the measured shifts of 6 sites. So few sites, of which only one is in a metal, make the known error itself unsure. The one of Np(VI) was missed by 16 mm/s when it was left out of the fit. We haven't compared this nucleus's calculated couplings with measured ones.", "Spin–orbit coupling is left out, which can move the gradients at and beside Np. In our tests it moved some heavy elements' by next to nothing, and Bi's in Bi₂Se₃ by over half.", "The gradients are those of the magnetic state, whose order, uneven filling of the orbitals or slight distortion can give a site a gradient or an asymmetry that the structure's symmetry forbids.", "The remaining notes are on the crystal's structure and ground state.", "A partly filled 5f shell has several states in r²SCAN, and a calculation can end in one that is up to 0.1 eV per atom above the lowest, with another gap and another ranking of the magnetic orders. In our tests, r²SCAN's volumes for metals with moments on uranium, plutonium or americium ran from 6% too small to 15% too large. An order of the 5f electrons can distort a crystal far more here than it really does: in our tests it strained a cubic one by 3.5%.", "The ground state's moments on neptunium are the spins alone, without the orbital moments that spin–orbit coupling brings. The real moments on neptunium, and their order, may be quite different, and in many such metals they vanish.", "DFT can miss strong correlation in the 5f bands of neptunium, so the real states at the Fermi level may be quite different.", "r²SCAN can give a metal moments that are too large, or that the real one lacks, and can choose the wrong order."], "structure": {"cell": {"a": 11.133, "b": 4.016, "c": 4.061, "beta": 108.41}, "sites": [["Np", "2a", 0, 0, 0], ["Fe", "4i", 0.2482, 0, 0.8008], ["Ge", "4i", 0.38, 0, 0.4134]], "relaxed_in": "r²SCAN", "starting_structure": "a calculated one from the Materials Project"}, "values": {"sites": {"Np": {"isomer_shift_mm_per_s": 15, "quadrupole_coupling_mm_per_s": null}}}, "ground_state": {"method": "r²SCAN", "program": "dft", "energy_above_hull_meV_per_atom": 0, "magnetic_order": "antiferromagnetic"}, "notes_on_the_results": {"notes": ["At Np the calculation gives a quadrupole coupling eQVzz of −12.87 mm/s, from Vzz = −6.58 along a and η = 0.01, with Vzz in 10²¹ V/m².", "No quadrupole coupling is given as a value, since the f shell may be partly filled, and this calculation can't be relied on for which of its orbitals are filled.", "No hyperfine field is given, since at Np it usually comes mostly from the 5f electrons' orbital moment, which needs spin–orbit coupling.", "The remaining notes are on the crystal's structure and ground state.", "The crystal's relaxation began in space group I4/mmm with 5 atoms in the primitive cell, and didn't keep that symmetry."]}, "run_times": {"this_property": ["r²SCAN single point with electric field gradients (10 atoms, 2,800 k-points, spin-polarised, 800 eV cutoff): 6.2 min on 32 vCPUs (AMD EPYC).", "r²SCAN single point with electric field gradients (10 atoms, 1,152 k-points, spin-polarised, 800 eV cutoff): 5.8 min on 16 vCPUs (AMD EPYC).", "Together these used 4.9 vCPU-hours."]}}